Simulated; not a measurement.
{"formula": "SrTa2O6", "space_group": "C2/m", "property": "infrared spectrum", "method": {"name": "r²SCAN, from the harmonic vibrations at Γ and the Born charges", "program": "dft", "known_error": "In our tests of r²SCAN on 200 measured infrared and Raman lines of 41 crystals, half of the frequencies were within 1.6% and nine in ten within 7%, soft ones worst, but no intensity was compared with a measurement."}, "notes": ["By symmetry, the optical modes are 8Ag + 4Bg, seen in Raman spectra alone; and 4Au + 8Bu, seen in infrared spectra alone.", "Only a few kinds of bond are examined in naming a mode's motion, so it may also stretch others.", "The lines are at their harmonic, transverse frequencies. Stability away from Γ wasn't calculated. Intensities are areas, averaged over directions and for a mole of the formula as it's written. A relative one has the largest as 100, and is null where symmetry forbids the line. Brackets give the direction of the field that is absorbed. Only the main shares of the kinetic energy are given.", "The values leave out spin–orbit coupling.", "The remaining notes are on the crystal's structure and ground state.", "In a wide-gap oxide of Ti, V, Nb, Ta, Mo or W, the gap in r²SCAN is typically 0 to 15% below the measured edge of absorption, by our tests."], "caution": "Some of these results are doubtful; see the notes after them.", "structure": {"cell": {"a": 9.982, "b": 3.864, "c": 7.558, "beta": 114.86}, "sites": [["Sr", "2a", 0, 0, 0], ["Ta", "4i", 0.1762, 0, 0.6171], ["O", "4i", 0.0129, 0, 0.6752], ["O", "4i", 0.3005, 0, 0.4363], ["O", "4i", 0.3258, 0, 0.8604]], "relaxed_in": "r²SCAN", "starting_structure": "a calculated one from the Alexandria database"}, "values": {"infrared_active_lines": 12, "strongest_line_cm-1": 525, "its_intensity_km_per_mol": 2171, "total_intensity_km_per_mol": 8639, "highest_polar_longitudinal_frequency_cm-1": 887, "lines": [{"frequency_cm-1": 106, "symmetry": "Au (∥ b)", "relative_intensity": 0, "raman_active": false, "kinetic_energy": "Sr 75%, Ta 20%"}, {"frequency_cm-1": 112, "symmetry": "Bg", "relative_intensity": null, "raman_active": true, "kinetic_energy": "Ta 95%"}, {"frequency_cm-1": 121, "symmetry": "Bu (⊥ b)", "relative_intensity": 5, "raman_active": false, "kinetic_energy": "Sr 80%"}, {"frequency_cm-1": 134, "symmetry": "Ag", "relative_intensity": null, "raman_active": true, "kinetic_energy": "Ta 83%, O 17%"}, {"frequency_cm-1": 153, "symmetry": "Bu (⊥ b)", "relative_intensity": 8, "raman_active": false, "kinetic_energy": "Sr 73%, O 19%"}, {"frequency_cm-1": 184, "symmetry": "Ag", "relative_intensity": null, "raman_active": true, "kinetic_energy": "Ta 77%, O 23%"}, {"frequency_cm-1": 193, "symmetry": "Bg", "relative_intensity": null, "raman_active": true, "kinetic_energy": "O 97%"}, {"frequency_cm-1": 213, "symmetry": "Bu (⊥ b)", "relative_intensity": 18, "raman_active": false, "kinetic_energy": "O 82%"}, {"frequency_cm-1": 256, "symmetry": "Au (∥ b)", "relative_intensity": 34, "raman_active": false, "kinetic_energy": "O 89%"}, {"frequency_cm-1": 263, "symmetry": "Ag", "relative_intensity": null, "raman_active": true, "kinetic_energy": "O 84%, Ta 16%"}, {"frequency_cm-1": 296, "symmetry": "Bu (⊥ b)", "relative_intensity": 39, "raman_active": false, "kinetic_energy": "O 86%"}, {"frequency_cm-1": 302, "symmetry": "Ag", "relative_intensity": null, "raman_active": true, "kinetic_energy": "O 90%"}, {"frequency_cm-1": 311, "symmetry": "Au (∥ b)", "relative_intensity": 24, "raman_active": false, "kinetic_energy": "O 92%"}, {"frequency_cm-1": 326, "symmetry": "Bg", "relative_intensity": null, "raman_active": true, "kinetic_energy": "O 99%"}, {"frequency_cm-1": 388, "symmetry": "Bu (⊥ b)", "relative_intensity": 3, "raman_active": false, "kinetic_energy": "O 98%"}, {"frequency_cm-1": 483, "symmetry": "Ag", "relative_intensity": null, "raman_active": true, "kinetic_energy": "O 100%"}, {"frequency_cm-1": 486, "symmetry": "Bu (⊥ b)", "relative_intensity": 43, "raman_active": false, "kinetic_energy": "O 83%, Ta 17%"}, {"frequency_cm-1": 502, "symmetry": "Ag", "relative_intensity": null, "raman_active": true, "kinetic_energy": "O 98%"}, {"frequency_cm-1": 525, "symmetry": "Au (∥ b)", "relative_intensity": 100, "raman_active": false, "kinetic_energy": "O 96%", "motion": "stretches Ta–O"}, {"frequency_cm-1": 682, "symmetry": "Bg", "relative_intensity": null, "raman_active": true, "kinetic_energy": "O 99%", "motion": "stretches Ta–O"}, {"frequency_cm-1": 687, "symmetry": "Bu (⊥ b)", "relative_intensity": 92, "raman_active": false, "kinetic_energy": "O 94%", "motion": "stretches Ta–O"}, {"frequency_cm-1": 735, "symmetry": "Ag", "relative_intensity": null, "raman_active": true, "kinetic_energy": "O 93%", "motion": "stretches Ta–O"}, {"frequency_cm-1": 817, "symmetry": "Bu (⊥ b)", "relative_intensity": 31, "raman_active": false, "kinetic_energy": "O 97%", "motion": "stretches Ta–O"}, {"frequency_cm-1": 859, "symmetry": "Ag", "relative_intensity": null, "raman_active": true, "kinetic_energy": "O 95%", "motion": "stretches Ta–O"}]}, "ground_state": {"method": "r²SCAN", "program": "dft", "energy_above_hull_meV_per_atom": 54, "magnetic_order": "none"}, "notes_on_the_results": {"notes": ["The second strongest line, at 687 cm⁻¹, is 92% as strong as the strongest, so a small error could make them change places.", "The Born charges, as means over directions and each element's atoms, are 2.75 for Sr, 5.42 for Ta and −2.27 for O. A line's dipole needn't follow from the mean Born charges, since their principal values run from 4.06 to 6.26 for Ta and from −4.57 to −0.89 for O.", "The remaining notes are on the crystal's structure and ground state.", "The crystal lies 54 meV per atom above another structure of this formula, a measured one (COD 1534928) in space group Pnma."]}, "run_times": {"this_property": ["r²SCAN DFPT Γ-point phonons, permittivity and Born charges with their ground state (9 atoms, 72 k-points, further k-points of its own for the field's response): 18 s on 16 vCPUs (AMD EPYC)."]}}